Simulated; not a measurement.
{"formula": "Sr3Pb3Cu3O8Cl", "space_group": "Pm", "property": "Bader charges", "method": {"name": "r²SCAN+U+rVV10 (U = 3 eV on Cu), with Bader's analysis of the density", "program": "our DFT code", "known_error": "In our tests on over 100 crystals, our DFT code's and VASP's mean charges of an element differed by 0.01 e in the median, and by about 0.3 e at most, in perchlorates, where our DFT code's match a calculation with all the electrons."}, "notes": ["Sites are numbered by element in the order of the structure's list, and are given only where an element's atoms differ by 0.05 e or more.", "A Bader charge is not an oxidation state: in a salt it's usually smaller, and in an alloy it also counts how the atoms share the space.", "Our own script averages the atoms' charges, and gives any maximum of the density on a bond between two like atoms of a non-metal or metalloid to those atoms.", "Electrons between the atoms, as in an electride, count as an atom's unless the density has a maximum there.", "The values leave out spin–orbit coupling.", "The remaining notes are on the crystal's structure and ground state.", "r²SCAN+U+rVV10 can choose the wrong magnetic order, or give one to a crystal that really has none."], "caution": "The crystal's structure or ground state is in some doubt; see the notes after the results.", "values": {"mean_charges_e": {"Sr": 1.6, "Pb": 1.2, "Cu": 0.91, "O": -1.29, "Cl": -0.83}, "charges_of_unlike_sites_e": {"Sr1": 1.61, "Sr2": 1.56, "Sr3": 1.61, "Pb1": 1.28, "Pb2": 1.16, "Pb3": 1.16, "Cu1": 0.5, "Cu2": 1.11, "Cu3": 1.11, "O1": -1.24, "O2": -1.24, "O3": -1.3, "O4": -1.26, "O5": -1.24, "O6": -1.3, "O7": -1.38, "O8": -1.33}, "mean_basin_volumes_Å3": {"Sr": 16.6, "Pb": 22.5, "Cu": 11.4, "O": 13.3, "Cl": 29.2}}, "structure": {"cell": {"a": 3.856, "b": 3.823, "c": 19.504, "beta": 91.03}, "sites": [["Sr", "1a", 0, 0, 0], ["Sr", "1a", 0.0357, 0, 0.3768], ["Sr", "1a", 0.0525, 0, 0.5515], ["Pb", "1a", 0.0174, 0, 0.1789], ["Pb", "1b", 0.5193, 0.5, 0.8668], ["Pb", "1b", 0.5355, 0.5, 0.6886], ["Cu", "1a", 0.0268, 0, 0.7792], ["Cu", "1b", 0.5094, 0.5, 0.0929], ["Cu", "1b", 0.5437, 0.5, 0.4633], ["O", "1a", 0.1411, 0, 0.6871], ["O", "1a", 0.511, 0, 0.1072], ["O", "1a", 0.5426, 0, 0.454], ["O", "1a", 0.9149, 0, 0.8725], ["O", "1b", 0.0106, 0.5, 0.1061], ["O", "1b", 0.043, 0.5, 0.455], ["O", "1b", 0.4958, 0.5, 0.9791], ["O", "1b", 0.5569, 0.5, 0.5806], ["Cl", "1b", 0.5279, 0.5, 0.2918]], "relaxed_in": "r²SCAN+U+rVV10 (U = 3 eV on Cu)", "starting_structure": "a calculated one from the Materials Project"}, "ground_state": {"method": "r²SCAN+U+rVV10", "program": "our DFT code", "energy_above_hull_meV_per_atom": 22, "magnetic_order": "antiferromagnetic"}, "notes_on_the_results": {"notes": ["The remaining notes are on the crystal's structure and ground state.", "The crystal comes out as a metal with its U, which suits insulators: a U favours moments, and an order of charges or orbitals that would open a gap can be missed."]}, "run_times": {"this_property": ["Our DFT code, r²SCAN+U+rVV10 single point with Bader charges (36 atoms, 192 k-points, spin-polarised): 17 min on 16 vCPUs (Intel Xeon)."]}}